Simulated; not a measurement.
{"formula": "Pu2VCl8", "space_group": "C2/m", "property": "magnetic ground state among collinear orders", "method": {"name": "r²SCAN+U+rVV10 (U = 1 eV on V)", "program": "dft", "known_error": "On oxides and halides with a U in our tests, it told rightly whether a magnet has a net moment or is an antiferromagnet in 158 of 184, missed measured ordered moments by 0.3 μB on average, and gave an order to 10 of 11 that really have none."}, "notes": ["The moments are spins alone, and a site's is that within a sphere whose radius is about 0.4 of its atom's shortest bond.", "The values with spin–orbit coupling rest on a further run, with no atom moved and the spins started along c. All the others leave it out. A small change in an actinide's spin doesn't show that the coupling matters little.", "A partly filled 5f shell has several states in r²SCAN, and a calculation can end in one that is up to 0.1 eV per atom above the lowest, with another gap and another ranking of the magnetic orders.", "The moments on plutonium are the spins alone, without the orbital moment, which opposes the spin and is usually as large or larger. The real moments on plutonium, and their order, may be quite different, or they may vanish. With five 5f electrons plutonium's real moment is about 1 μB at most, and with six it is zero, so a larger spin here doesn't mean a larger real moment.", "r²SCAN puts the filled 5f levels of plutonium too high and the empty ones too low, so the real gap may be much wider than r²SCAN's, as it was by 1.5 to 2 eV in our tests of three dioxides."], "caution": "Some of these results are doubtful; see the notes after them.", "values": {"magnetic_order": "ferromagnetic", "kind_of_order_is_decided_in_this_method": false, "net_moment_μB_per_formula_unit": 13.0, "magnetisation_T": 0.55, "site_moments_μB": {"Pu": 4.69, "V": 2.49}, "with_spin_orbit": {"sizes_of_spin_moments_μB": {"Pu": 4.52, "V": 2.49}, "net_spin_moment_μB_per_formula_unit": 12.68}, "without_it_on_the_same_k_points": {"sizes_of_spin_moments_μB": {"Pu": 4.69, "V": 2.49}, "net_spin_moment_μB_per_formula_unit": 13.0}, "list_of_orders": [{"order": "parallel spins", "energy_meV_per_magnetic_atom": 0}, {"order": "spins opposed in none of the Pu–Pu pairs at 3.88 Å, none at 4.72 Å, all of the Pu–V pairs at 6.29 Å and all of the Pu–Pu pairs at 6.84 Å", "energy_meV_per_magnetic_atom": 0.1}, {"order": "spins opposed in none of the Pu–Pu pairs at 3.88 Å, all at 4.72 Å, none of the Pu–V pairs at 6.29 Å and none of the Pu–Pu pairs at 6.84 Å", "energy_meV_per_magnetic_atom": 0.8}, {"order": "spins opposed in all of the Pu–Pu pairs at 3.88 Å, half at 4.72 Å, half of the Pu–V pairs at 6.29 Å and all of the Pu–Pu pairs at 6.84 Å", "energy_meV_per_magnetic_atom": 2.2}, {"order": "Pu opposed to V (spins opposed in none of the Pu–Pu pairs at 3.88 Å, none at 4.72 Å, all of the Pu–V pairs at 6.29 Å and none of the Pu–Pu pairs at 6.84 Å)", "energy_meV_per_magnetic_atom": 103}]}, "structure": {"cell": {"a": 19.823, "b": 3.878, "c": 7.22, "beta": 95.34}, "sites": [["Pu", "4i", 0.3448, 0, 0.6719], ["V", "2a", 0, 0, 0], ["Cl", "4i", 0.1034, 0, 0.5337], ["Cl", "4i", 0.126, 0, 0.0329], ["Cl", "4i", 0.2596, 0, 0.3124], ["Cl", "4i", 0.4914, 0, 0.7755]], "relaxed_in": "r²SCAN+U+rVV10 (U = 1 eV on V)", "starting_structure": "a calculated one from the Alexandria database"}, "ground_state": {"method": "r²SCAN+U+rVV10", "program": "dft", "energy_above_hull_meV_per_atom": 44}, "notes_on_the_results": {"notes": ["By their coarse meshes of k-points, the list's energies can be several meV off.", "The magnetic order is undecided, since the lowest states are too close to rank with confidence. One of them has opposed spins and no net moment, and the values are for another.", "This is the lowest state found from 19 collinear starts. The list's distances and energies, per Pu or V atom, are from rougher runs with fewer k-points, on the structure relaxed from parallel spins. With the full k-points, and relaxed only where that promised a gain, the best other state lies 0.2 meV per Pu or V atom higher. In the rougher runs, an opposed order at +2.2 meV per Pu or V atom has a gap in r²SCAN+U+rVV10 that is 0.27 eV wider than parallel spins'. The list leaves out further states, from +0.9 up."]}}